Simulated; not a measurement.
{"formula": "K2Np3O8(TeO3)2", "space_group": "P-1", "property": "electric field gradients and quadrupole couplings", "method": {"name": "r²SCAN+U (U = 1 eV on Np)", "program": "dft", "known_error": "In our tests on 74 crystals, none a known magnet or with a U, 83 quadrupole couplings lay typically 10% from the measured ones, but small ones can be far off, and in four salts with nearly degenerate d orbitals Fe's Mössbauer splittings were mostly 1.6 to 3 times too large."}, "notes": ["The gradients are for atoms at rest. Vzz is the tensor's principal value of largest size. A coupling is the size of eQVzz/h, for the isotope's tabulated quadrupole moment Q (Stone, IAEA, INDC(NDS)-0833, 2021). A site's number counts its element's sites in the structure's order.", "Spin–orbit coupling is left out, which can move the gradients at and beside Np and Te. In our tests it moved some heavy elements' by next to nothing, and Bi's in Bi₂Se₃ by over half.", "The gradients are those of the magnetic state, whose order, uneven filling of the orbitals or slight distortion can give a site a gradient or an asymmetry that the structure's symmetry forbids. Where it makes a site's atoms differ, the largest is given. An NQR line leaves out the hyperfine field of that order, which would split it.", "The remaining notes are on the crystal's structure and ground state.", "The ground state's moments on neptunium are the spins alone, without the orbital moments that spin–orbit coupling brings. The real moments on neptunium, and their order, may be quite different, or they may vanish.", "With spin–orbit coupling a gap in r²SCAN+U is usually too narrow, so it needn't be nearer the real one than the gap without.", "r²SCAN+U can choose the wrong magnetic order, or give one to a crystal that really has none."], "caution": "Some of these results are doubtful; see the notes after them.", "structure": {"cell": {"a": 6.957, "b": 6.832, "c": 8.02, "alpha": 103.51, "beta": 101.07, "gamma": 99.64}, "sites": [["K", "2i", 0.2918, 0.6039, 0.1645], ["Np", "1a", 0, 0, 0], ["Np", "2i", 0.4026, 0.8305, 0.7661], ["Te", "2i", 0.1548, 0.3144, 0.4817], ["O", "2i", 0.0371, 0.2282, 0.9236], ["O", "2i", 0.0346, 0.7951, 0.7374], ["O", "2i", 0.1917, 0.5959, 0.488], ["O", "2i", 0.3184, 0.9932, 0.0284], ["O", "2i", 0.3636, 0.2697, 0.3713], ["O", "2i", 0.4004, 0.0494, 0.6813], ["O", "2i", 0.3953, 0.6042, 0.8452]], "relaxed_in": "r²SCAN+U (U = 1 eV on Np)", "starting_structure": "a guess, made by putting other elements into another crystal's structure, and relaxing or resizing it with learned potentials"}, "values": {"sites": {"K": {"Vzz_1e21_V_per_m2": -0.63, "asymmetry": 0.82, "Vzz_axis": "at 88° to its shortest bond (to O)", "isotope": "39K", "quadrupole_coupling_size_MHz": 0.92, "highest_NQR_line_MHz": 0.509}, "Np1": {"Vzz_1e21_V_per_m2": null}, "Np2": {"Vzz_1e21_V_per_m2": null}, "Te": {"Vzz_1e21_V_per_m2": -47.5, "asymmetry": 0.25}, "O1": {"Vzz_1e21_V_per_m2": 3.3, "asymmetry": 0.55, "isotope": "17O", "quadrupole_coupling_size_MHz": 2.04, "highest_NQR_line_MHz": 0.582}, "O2": {"Vzz_1e21_V_per_m2": 10.1, "asymmetry": 0.32, "isotope": "17O", "quadrupole_coupling_size_MHz": 6.23, "highest_NQR_line_MHz": 1.83}, "O3": {"Vzz_1e21_V_per_m2": 10.1, "asymmetry": 0.34, "isotope": "17O", "quadrupole_coupling_size_MHz": 6.28, "highest_NQR_line_MHz": 1.84}, "O4": {"Vzz_1e21_V_per_m2": -5.22, "asymmetry": 0.1, "isotope": "17O", "quadrupole_coupling_size_MHz": 3.23, "highest_NQR_line_MHz": 0.968}, "O5": {"Vzz_1e21_V_per_m2": 10.8, "asymmetry": 0.29, "isotope": "17O", "quadrupole_coupling_size_MHz": 6.67, "highest_NQR_line_MHz": 1.97}, "O6": {"Vzz_1e21_V_per_m2": 3.4, "asymmetry": 0.09, "isotope": "17O", "quadrupole_coupling_size_MHz": 2.1, "highest_NQR_line_MHz": 0.63}, "O7": {"Vzz_1e21_V_per_m2": 2.79, "asymmetry": 0.39, "isotope": "17O", "quadrupole_coupling_size_MHz": 1.72, "highest_NQR_line_MHz": 0.503}}}, "ground_state": {"method": "r²SCAN+U", "program": "dft", "energy_above_hull_meV_per_atom": 0, "magnetic_order": "ferrimagnetic", "kind_of_order_is_decided_in_this_method": false}, "notes_on_the_results": {"notes": ["In 10²¹ V/m², Vzz comes out as −99.4 (asymmetry 0.68) at Np1 and +96.9 (asymmetry 0.04) at Np2. That isn't given as a value, since the f shell may be partly filled, and this calculation can't be relied on for which of its orbitals are filled.", "Where the asymmetry is near 1, Vzz's sign and axis say little.", "The remaining notes are on the crystal's structure and ground state.", "The magnetic order is undecided, since the lowest states are too close to rank with confidence.", "The gap depends on the order: in r²SCAN+U and on the same k-points, another state, with opposed spins and no net moment, has a gap that is 0.10 eV wider.", "The electrons with a U may settle in several states, and this is the lowest that a search found in this cell."]}, "run_times": {"this_property": ["r²SCAN+U single point with electric field gradients (21 atoms, 144 k-points, spin-polarised): 4.4 min on 16 vCPUs (Intel Xeon)."]}}